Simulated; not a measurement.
{"formula": "Ni3S4", "space_group": "Fd-3m", "property": "surface energy and work function", "of": {"face": "(1 0 0)", "terminations": ["half a plane of Ni, with Ni2S4 at 1.18 Å beneath it as cut", "half a plane of Ni, with Ni2S4 at 1.18 Å beneath it as cut"]}, "method": {"name": "r²SCAN on a slab", "program": "dft", "known_error": "In our r²SCAN tests on four faces of Fe and Ni, work functions were 0.25 to 1.0 eV too low, and Fe's mean surface energy matched measurement; other magnets' are untested."}, "notes": ["The slab was started in the crystal's magnetic order, and no other was tried at the face.", "The surface stress is rough: in our test on one face of a metal, it went from 0.8 to 1.9 N/m with the mesh and the thickness.", "The moments are sizes, for each element's outermost atoms, however deep those lie. Each is within a sphere whose radius is about 0.4 of its atom's shortest bond, so a change in that bond at the face changes the value by that alone.", "The cut leaves half of one plane on each side, and a face that ends in a whole plane can have very different values.", "The cut breaks 13.5 Ni–S (2.17 to 2.28 Å) bonds per nm², for the two new faces together.", "The slab's two sides end in the same planes, but their atoms may lie differently, so its energy and stress are their means, and any pair of numbers has one for each.", "The slab is bare and stoichiometric. A learned potential (PET-OMat) chose its cut and starting positions, from which r²SCAN relaxed it, with its middle held. A reconstruction may have been missed, and no other thickness was tried.", "The remaining notes are on the crystal's structure and ground state.", "Without a U, r²SCAN can turn an insulating sulfide or selenide with moments into a metal, as r²SCAN did GaV₄S₈ in our tests, though most such metals had no gap in HSE06 either."], "caution": "Some of these results are doubtful; see the notes after them.", "values": {"mean_surface_energy_J_per_m2": 0.64, "work_function_eV": [5.66, 5.65], "mean_tensile_surface_stress_averaged_over_directions_N_per_m": 0.9, "outer_atoms_move_out_from_slab_middle_A": [{"Ni": -1.74}, {"Ni": -1.79}], "moment_within_spheres_of_topmost_atoms_μB": [{"Ni": 0.8}, {"Ni": 0.74}], "their_moment_within_spheres_in_the_crystal_μB": [{"Ni": 0.47}, {"Ni": 0.47}]}, "structure": {"origin_choice": 2, "cell": {"a": 9.42}, "sites": [["Ni", "8a", 0.125, 0.125, 0.125], ["Ni", "16d", 0.5, 0.5, 0.5], ["S", "32e", 0.2582, 0.2582, 0.2582]], "relaxed_in": "r²SCAN", "starting_structure": "a measured one from the Crystallography Open Database", "slab": {"atoms": 84, "thickness_A": 14.1, "surface_cell": {"a": 6.66, "b": 13.32, "gamma": 90.0}}}, "ground_state": {"method": "r²SCAN", "program": "dft", "energy_above_hull_meV_per_atom": 0, "magnetic_order": "ferrimagnetic"}, "notes_on_the_results": {"notes": ["Relaxing forms new Ni–S bonds of 2.27 Å in place of severed ones.", "It moves Ni atoms by up to 1.8 Å, so the values are of a face that has rearranged, and may no longer end as it was cut.", "Another cut of this face gives 0.64 J/m², as the mean of its two sides.", "The remaining notes are on the crystal's structure and ground state.", "DFT often gives a metal weak moments that the real one lacks, so this one's may not be real."]}, "run_times": {"this_property": ["The learned potential PET-OMat, first guess at the structure, which DFT may not use (14 atoms): 10 s on 4 vCPUs (Intel Xeon).", "The learned potential PET-OMat, screening and relaxations of candidate slabs, 4 runs: from 45 s (at most 96 atoms, 1 face) to 4.3 min (at most 96 atoms, 7 faces) on 16 vCPUs (AMD EPYC), summing to 8.4 min.", "r²SCAN relaxation in a fixed cell, 5 runs (spin-polarised, cell with vacuum): from 87 s (28 atoms, 36 k-points, 5 steps) to 12 min (56 atoms, 24 k-points, 7 steps) on 16 vCPUs (AMD EPYC), summing to 26 min.", "r²SCAN single point, 10 runs (spin-polarised): from 62 s (14 atoms, 972 k-points) to 8.4 min (84 atoms, 45 k-points, cell with vacuum) on 16 vCPUs (AMD EPYC), summing to 40 min.", "Together these used 20 vCPU-hours.", "These runs were for 5 cuts of its faces together."]}}